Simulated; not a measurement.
{"formula": "GdPt2InSi", "space_group": "P4/nmm", "property": "orbital make-up of the electronic states", "method": {"name": "r²SCAN, with Löwdin's projections of the states", "program": "our DFT code", "known_error": "In our tests on 61 crystals, our DFT code and VASP agreed within 0.05 eV on a centre and 1 point on a share nine times in ten, but another choice of orbitals often changes a share by 10 to 60% of itself, and typically moves a centre by 0.1 eV, or by 0.3 for an early metal's d and 0.7 for a metal's p."}, "notes": ["Our DFT code projects the states on free atoms' orbitals, made orthogonal by Löwdin's method, and our own script averages over energy, so counts and shares are approximate.", "A shell's centre is the mean energy of the middle 80% of its filled states, over all its element's atoms, and its marks are the means around their 10% and 90% points. Its count includes its share of the bonds, so a formally empty shell has one too.", "r²SCAN puts Gd's filled 4f states about 3 eV too high, and its empty ones too low.", "Energies are from the Fermi level, and states are counted down to −12 eV, or −17 for Gd 5d, In 5s, In 5p and Si 3p. A shell may have gaps between its marks, so its centre is a mean and needn't be a level. Weight in a distant band can pull a mark far out, and the centre too.", "Densities of states are of both spins, and are converged to about 5%, except beside narrow peaks and in dips. Those at the Fermi level are averaged over about 0.1 eV, so beside a steep edge they take in its tail.", "The rest of the states lies in shells that aren't named, such as most elements' outer s, or in no orbital, as between the atoms. Most metals' empty p shells aren't projected on, so their neighbours' counts and shares take in part of that weight.", "The d shell of Gd is wide enough to take in part of the neighbours' states, so its weight in the filled states and at the Fermi level can be too high.", "These states are calculated without spin–orbit coupling, which would split Gd 4f, In 5p and Pt 5d.", "The remaining notes are on the crystal's structure and ground state.", "r²SCAN can choose the wrong magnetic order in a metal."], "structure": {"origin_choice": 2, "cell": {"a": 4.208, "c": 10.887}, "sites": [["Gd", "2c", 0.25, 0.25, 0.2338], ["Pt", "2a", 0.75, 0.25, 0], ["Pt", "2c", 0.25, 0.25, 0.6698], ["In", "2b", 0.75, 0.25, 0.5], ["Si", "2c", 0.25, 0.25, 0.8822]], "relaxed_in": "r²SCAN", "starting_structure": "a calculated one from the Open Quantum Materials Database"}, "values": {"filled_shells": {"Gd 5d": {"electrons_per_atom": 2.0, "centre_eV": -2.88, "lower_mark_eV": -7.4, "upper_mark_eV": -0.3}, "Gd 4f": {"electrons_per_atom": 7.1, "centre_eV": -5.66, "lower_mark_eV": -5.7, "upper_mark_eV": -5.5}, "Pt 5d": {"electrons_per_atom": 9.0, "centre_eV": -3.96, "lower_mark_eV": -6.0, "upper_mark_eV": -2.2}, "In 5s": {"electrons_per_atom": 1.1, "centre_eV": -6.14, "lower_mark_eV": -9.2, "upper_mark_eV": -1.5}, "In 5p": {"electrons_per_atom": 2.2, "centre_eV": -3.43, "lower_mark_eV": -7.7, "upper_mark_eV": -0.4}, "Si 3p": {"electrons_per_atom": 2.9, "centre_eV": -4.4, "lower_mark_eV": -6.8, "upper_mark_eV": -0.8}}, "states_at_the_fermi_level_per_eV_per_atom": 0.56, "mean_states_per_eV_per_atom_in_ranges_from_the_fermi_level": {"−1.5 to 0 eV": 0.48, "−0.3 to 0 eV": 0.58, "0 to 0.3 eV": 0.53, "0 to 1.5 eV": 0.86}, "shares_at_the_fermi_level_percent": {"Gd 5d": 28, "Pt 5d": 25, "In 5p": 19, "Si 3p": 15, "Gd 4f": 2, "In 5s": 2, "the rest": 10}, "states_at_the_fermi_level_per_eV_per_atom_of_its_element": {"Gd 5d": 0.79, "Gd 4f": 0.054, "Pt 5d": 0.35, "In 5s": 0.045, "In 5p": 0.54, "Si 3p": 0.42}}, "ground_state": {"method": "r²SCAN", "program": "our DFT code", "energy_above_hull_meV_per_atom": 0, "magnetic_order": "antiferromagnetic"}, "notes_on_the_results": {"notes": ["Within 1.5 eV of the Fermi level the density of states, per eV and atom and averaged over about 0.1 eV, is highest (5.69) at the upper end of that range. Within 1.5 eV of the Fermi level it is lowest (0.29) at −1.40 eV."]}, "run_times": {"this_property": ["Our DFT code, r²SCAN single point with density of states (20 atoms, 144 k-points, 726-point k-mesh for the density of states, spin-polarised): 3.8 min on 16 vCPUs (Intel Xeon)."]}}